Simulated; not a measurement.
{"formula": "Tl3Bi2NpSe6", "space_group": "C2/m", "property": "relaxed structure and formation energy", "method": {"name": "r²SCAN+rVV10", "program": "dft", "known_error": "On compounds of Pa to Cm in our tests, with or without rVV10, it missed over 50 measured formation enthalpies by 0.07 to 0.08 eV per atom and 147 volumes by 2.2% on average."}, "notes": ["A learned potential took the relaxation's first steps, and DFT finished it. No distortion of lower symmetry was looked for, except any that an order of spins or orbitals brings, so the crystal may be unstable against one.", "The values with spin–orbit coupling rest on a further run, with no atom moved and the spins started along c. All the others leave it out. With Pa to Cm we haven't tested the coupling's effect on the formation energy against measurement, and it can differ much between functionals and between programs.", "The hull is built from a list of measured and predicted phases of these elements, in the same method. Most of those were relaxed by a learned potential and then loosely by DFT, which in a few left the potential's cell as it was.", "In our tests the cohesive energies of Th to Cm missed by up to 1 eV per atom.", "Without spin–orbit coupling, which lowers free atoms of Tl, Pb, Bi and Po, the cohesive energy is too high.", "A label such as Tl1 counts that element's sites, in the structure's order.", "Our list of phases has no other structure of this formula, so none was compared.", "A partly filled 5f shell has several states in r²SCAN, and a calculation can end in one that is up to 0.1 eV per atom above the lowest, with another gap and another ranking of the magnetic orders.", "The moments on neptunium are the spins alone, without the orbital moment, which opposes the spin and is usually as large or larger. The real moments on neptunium, and their order, may be quite different, or they may vanish.", "Neptunium has no stable isotope, so this crystal is radioactive.", "Its band edges weren't searched for again with spin–orbit coupling, so its gap with that may be too wide. Its two gaps alone don't show whether spin–orbit coupling has inverted the bands.", "With spin–orbit coupling a gap in r²SCAN+rVV10 is usually too narrow, unless the bands are inverted, so it needn't be nearer the real one than the gap without.", "r²SCAN+rVV10 can choose the wrong magnetic order, or give one to a crystal that really has none."], "caution": "Some of these results are doubtful; see the notes after them.", "values": {"formation_energy_eV_per_atom": -0.789, "energy_above_hull_meV_per_atom": 3, "cohesive_energy_eV_per_atom": 3.56, "band_gap_eV": 0.55, "gap_is_direct": false, "least_direct_gap_eV": 0.68, "density_g_per_cm3": 8.11, "volume_Å3_per_atom": 29.74, "magnetic_order": "antiferromagnetic", "kind_of_order_is_decided_in_this_method": false, "net_moment_μB_per_formula_unit": 0.0, "formation_energy_with_spin_orbit_eV_per_atom": -0.692, "band_gap_with_spin_orbit_eV": 0.16, "dimensions_of_bonding": 3, "is_polar": false, "nearest_neighbours_Å": {"Np–Se": 2.94, "Bi–Se": 2.95, "Tl–Se": 3.26}, "neighbours": {"Tl1": "6 Se (4 at 3.26 and 2 at 3.28 Å) [TlSe₆ octahedron, angles 81 to 99°]", "Tl2": "6 Se (2 at 3.26, 2 at 3.27 and 2 at 3.28 Å) [TlSe₆ octahedron, angles 81 to 99°]", "Bi": "6 Se (2 at 2.95 and 4 at 2.96 Å) [BiSe₆ octahedron]", "Np": "6 Se (2 at 2.94 and 4 at 2.95 Å) [NpSe₆ octahedron]", "Se1": "1 Np at 2.94 Å, 2 Bi at 2.95 Å and 3 Tl (2 at 3.27 and 1 at 3.28 Å)", "Se2": "1 Np at 2.95 Å, 2 Bi at 2.96 Å and 3 Tl (2 at 3.26 and 1 at 3.28 Å)"}, "lowest_mixture_of_other_formulas": [{"formula": "TlBiSe2", "space_group": "R-3m", "share_of_atoms": 0.667, "formation_energy_eV_per_atom": -0.505, "structure_is_from": "the Materials Project"}, {"formula": "TlNpSe2", "space_group": "R-3m", "share_of_atoms": 0.333, "formation_energy_eV_per_atom": -1.367, "structure_is_from": "OQMD"}], "energy_above_that_mixture_meV_per_atom": 3}, "structure": {"cell": {"a": 7.354, "b": 12.735, "c": 8.007, "beta": 107.86}, "sites": [["Tl", "2a", 0, 0, 0], ["Tl", "4g", 0, 0.334, 0], ["Bi", "4h", 0, 0.1664, 0.5], ["Np", "2d", 0, 0.5, 0.5], ["Se", "4i", 0.2394, 0, 0.7149], ["Se", "8j", 0.2385, 0.3338, 0.7167]], "relaxed_in": "r²SCAN+rVV10", "before_relaxation": {"source": "a calculated one from the Alexandria database", "space_group": "C2/m", "cell": {"a": 7.412, "b": 12.838, "c": 8.119, "beta": 107.72}, "sites": [["Tl", "2a", 0, 0, 0], ["Tl", "4g", 0, 0.3327, 0], ["Bi", "4h", 0, 0.1665, 0.5], ["Np", "2d", 0, 0.5, 0.5], ["Se", "4i", 0.2436, 0, 0.7123], ["Se", "8j", 0.2342, 0.3365, 0.7121]]}}, "notes_on_the_results": {"notes": ["Through its 6 Se, each Tl shares edges with 6 Tl, 4 Bi and 2 Np, and corners with 4 Bi and 2 Np. Through its 6 Se, Bi shares edges with 6 Tl, 3 Bi and 3 Np, and corners with 6 Tl. Through its 6 Se, Np shares edges with 6 Tl and 6 Bi, and corners with 6 Tl.", "The formation energy is relative to hcp Tl, rhombohedral Bi, α-Np and trigonal Se.", "The magnetic order is undecided, since the orders that were compared may have ended in different structures or states.", "Its gap is called direct or indirect in the zone of the magnetic cell, which is twice as large as the crystal's primitive cell and folds its bands. r²SCAN puts the filled 5f levels of neptunium too high and the empty ones too low, so the real gap may be much wider than r²SCAN's."]}, "run_times": {"relaxation_and_ground_state": ["The learned potential PET-OMat, first guess at the structure, which DFT may not use (12 atoms): 8 s on 4 vCPUs (Intel Xeon).", "r²SCAN+rVV10 single point (12 atoms, 3×3×3 k-mesh, spin-polarised): 2.6 min on 4 vCPUs (Intel Xeon).", "r²SCAN+rVV10 single point, 8 runs (spin-polarised): from 42 s (12 atoms, 63 k-points, light settings) to 3.0 min (12 atoms, 128 k-points) on 16 vCPUs, summing to 11 min.", "r²SCAN+rVV10 relaxation, 4 runs (spin-polarised): from 1.7 min (12 atoms, 60 k-points, 7 steps) to 6.3 min (24 atoms, 72 k-points, 3 steps) on 16 vCPUs, summing to 17 min.", "r²SCAN+rVV10 single point with band energies, 4 runs (24 atoms, spin-polarised): from 2.8 min (72 k-points, bands at 15 k-points) to 7.1 min (72 k-points, bands at 140 k-points) on 16 vCPUs, summing to 18 min.", "r²SCAN+rVV10+SOC single point with band energies (24 atoms, 18 k-points, bands at 12 k-points): 22 min on 16 vCPUs (Intel Xeon).", "Together these used 18 vCPU-hours."]}}